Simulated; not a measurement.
{"formula": "TlAuUSe3", "space_group": "Cmcm", "property": "band gap", "method": {"name": "HSE06, without phonons or spin–orbit coupling", "program": "dft", "known_error": "We have no test on such magnets, and in our tests on four magnetic dioxides of actinides HSE06 missed the measured gap by 0.3 eV on average."}, "notes": ["The least direct gap is taken within one spin.", "Spin–orbit coupling, which is left out, may narrow this gap.", "In our tests on 202 insulators with thallium, it took 0.15 eV off the gap in the median, and up to 1.0.", "HSE06's band edges were sought on its k-mesh, at points where the ground state's bands lie at or near their edges, and where its own levels pointed to a narrower gap. So a place that symmetry doesn't fix is usually taken from those bands, and is only rough.", "HSE06 with spin–orbit coupling isn't set up here for magnets.", "Coordinates of k are in the reciprocal axes of the conventional cell.", "The remaining notes are on the crystal's structure and ground state.", "A partly filled 5f shell has several states in r²SCAN, and a calculation can end in one that is up to 0.1 eV per atom above the lowest, with another gap and another ranking of the magnetic orders.", "The ground state's moments on uranium are the spins alone, without the orbital moments that spin–orbit coupling brings. The real moments on uranium, and their order, may be quite different, or they may vanish.", "r²SCAN puts the filled 5f levels of uranium too high and the empty ones too low, so the real gap may be much wider than r²SCAN's.", "The ground state's two gaps alone don't show whether spin–orbit coupling has inverted the bands.", "r²SCAN+rVV10 can choose the wrong magnetic order, or give one to a crystal that really has none."], "caution": "The crystal's structure or ground state is in some doubt; see the notes after the results.", "structure": {"cell": {"a": 4.13, "b": 14.342, "c": 10.721}, "sites": [["Tl", "4c", 0, 0.2466, 0.25], ["Au", "4c", 0, 0.5498, 0.25], ["U", "4a", 0, 0, 0], ["Se", "4c", 0, 0.9301, 0.25], ["Se", "8f", 0, 0.3636, 0.5418]], "relaxed_in": "r²SCAN+rVV10", "starting_structure": "a calculated one from the Open Quantum Materials Database"}, "values": {"band_gap_eV": 1.49, "gap_type": "indirect", "valence_top_at": "Γ", "conduction_bottom_at": "near k = (0.35, 1, 0)", "least_direct_gap_eV": 1.93, "least_direct_gap_at": "Γ", "band_gap_with_spin_orbit_eV": null}, "ground_state": {"method": "r²SCAN+rVV10", "program": "dft", "energy_above_hull_meV_per_atom": 0, "band_gap_eV": 0.34, "band_gap_with_spin_orbit_eV": 0.22, "magnetic_order": "ferromagnetic", "kind_of_order_is_decided_in_this_method": false}, "notes_on_the_results": {"notes": ["Both edges belong to the majority spin.", "The remaining notes are on the crystal's structure and ground state.", "The magnetic order is undecided, since the lowest states are too close to rank with confidence.", "The gap depends on the order: in r²SCAN+rVV10 and on the same k-points, another state, with opposed spins and no net moment, has a gap that is 0.26 eV wider."]}, "run_times": {"this_property": ["HSE06 single point with band energies, 2 runs (12 atoms, 24 k-points, bands at 4 k-points, spin-polarised): 7.5 to 18 min each on 16 vCPUs.", "PBEsol+U single point, 2 runs (12 atoms, 10 k-points, spin-polarised): 16 to 67 s each on 4 vCPUs (Intel Xeon).", "PBEsol+U search for the lowest filling of the orbitals (12 atoms, 10 k-points, spin-polarised, light settings): 2.6 min on 4 vCPUs (Intel Xeon).", "Together these used 7.2 vCPU-hours."]}}